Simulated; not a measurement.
{"material": "amorphous Sn₆₄Ga₂₇Mg₉ oxide", "family": "amorphous oxide semiconductors", "design": {"base": "Sn", "second": "Mg", "second_percent": 9, "third": "Ga", "third_percent": 27, "fourth": null, "fourth_percent": 0}, "nominal_atomic_percent": {"Ga": 9.73, "Mg": 3.24, "O": 63.96, "Sn": 23.06}, "method": "One cell of this glass, which learned potentials quenched from the melt and DFT then relaxed. One cell's values scatter about the glass's. Springs kept the hot anions from pairing. So fast a quench leaves more disorder than a real glass has, and the composition may really crystallise or unmix. VASP then calculated the cells in r²SCAN+rVV10 at one k-point, without spin. A cell counts as relaxed if no force is over 0.15 eV/Å. A learned potential proposes how the ions follow a strain or a field, and directions in which it slides are pinned. That can leave one cell's modulus a fifth too high. The moduli are Voigt's averages, an upper bound. Neighbours are counted within 1.32 times the cation's usual distance to its three nearest anions, and their means are over the cations. The mean bond length averages each kind of bond's median. The formation energy is from the elements' crystals and molecules, whose runs had their own cutoff and k-meshes, with no correction. The electrons' responses are plain r²SCAN's. The spectrum is of independent electrons on a finer mesh, with the empty bands raised by HSE06's shift. Tauc's line is fitted where α is 30,000 to 200,000 per cm, and no gap is given where it ends well below the cells' lowest transitions. The index is at 633 nm, from ε∞ in a finite field, with that spectrum's dispersion.", "check_against_measurements": {"summary": "Against measurements on dense films and bulk glasses of oxides and oxynitrides, this method's mean error, and its root-mean-square error in a change, were: density 1% low and 5% (45 cases); Young's modulus 18% low and 21% (29 cases); index 1% high and 3% (34 cases); dielectric constant κ 3% low and 37% (76 cases); Tauc gap 13% low and 23% (31 cases, and 1 with no value). Over amorphous materials of all sorts, they were 1% high and 2% for 50 bond lengths, and 1% high and 13% for 53 coordination numbers. No formation energy or thermal conductivity was compared.", "properties": {"density": {"bar": "met", "least_change_taken_as_resolved": "12%"}, "Young's modulus": {"bar": "missed, with an error in a change of 21% (23% among films), against a bar of 11% and 64% for predicting no change", "least_change_taken_as_resolved": "26%"}, "refractive index": {"bar": "missed, with an error in a change of 4.1% among films, against a bar of 3.5% and 19% for predicting no change", "least_change_taken_as_resolved": "7%"}, "dielectric constant κ": {"bar": "missed, with an error in a change of 37% (45% among films), against a bar of 15% and 90% for predicting no change", "least_change_taken_as_resolved": "57%"}, "mean bond length": {"bar": "missed, with an error in a change of 2.7% among films, against a bar of 2% and 22% for predicting no change", "least_change_taken_as_resolved": "4%"}, "mean coordination number": {"bar": "missed, with an error in a change of 13% (15% among films), against a bar of 10% and 69% for predicting no change", "least_change_taken_as_resolved": "17%"}}}, "atoms_in_the_cell": {"Ga": 10, "Mg": 3, "O": 66, "Sn": 24}, "density_g_per_cm3": 6.02, "youngs_modulus_gpa": 124.272, "mean_coordination": 5.486, "mean_bond_length_angstrom": 2.025, "formation_energy_ev_per_atom": -1.891, "bulk_modulus_gpa": 108.547, "shear_modulus_gpa": 47.461, "failures": [], "structure_from_the_learned_potential": {"cubic_cell_side_angstrom": 10.9, "positions_angstrom": {"Ga": [[8.348, 2.251, 10.098], [10.11, 3.52, 5.373], [1.133, 6.646, 0.128], [9.132, 2.679, 2.393], [0.248, 1.844, 0.289], [6.486, 6.486, 0.996], [4.196, 6.381, 10.121], [4.454, 5.811, 3.189], [2.894, 1.115, 9.435], [7.45, 10.409, 6.759]], "Mg": [[6.09, 3.462, 1.465], [7.28, 4.988, 3.948], [9.84, 10.15, 1.926]], "O": [[8.18, 6.725, 4.626], [8.897, 0.121, 7.814], [6.801, 8.02, 2.134], [10.881, 5.135, 4.77], [4.761, 7.195, 0.803], [0.552, 10.3, 3.098], [4.924, 0.647, 9.033], [3.324, 7.144, 5.886], [2.996, 4.622, 5.56], [10.082, 1.768, 9.643], [3.377, 9.403, 7.158], [4.054, 4.55, 7.971], [4.575, 7.376, 8.675], [9.642, 2.841, 7.106], [0.58, 7.671, 6.576], [1.541, 2.071, 8.419], [7.302, 2.499, 2.765], [5.834, 9.621, 3.972], [5.418, 5.318, 4.696], [8.232, 3.948, 5.272], [9.994, 1.23, 1.569], [6.915, 9.393, 8.428], [1.603, 0.648, 10.881], [0.292, 0.066, 5.982], [3.041, 10.066, 9.62], [0.893, 2.606, 5.782], [3.363, 10.11, 2.167], [3.994, 7.777, 3.331], [7.223, 1.026, 5.601], [5.496, 10.361, 6.609], [7.901, 0.367, 10.42], [2.552, 9.648, 4.819], [3.599, 2.785, 10.007], [0.576, 10.249, 8.385], [5.834, 7.66, 6.175], [1.066, 7.72, 9.456], [8.97, 4.861, 2.636], [5.634, 0.327, 1.882], [6.163, 2.814, 7.404], [0.967, 3.424, 0.779], [6.645, 5.599, 7.34], [5.317, 4.93, 10.596], [1.18, 5.211, 7.384], [7.956, 6.458, 10.898], [6.113, 5.237, 2.301], [8.271, 10.454, 3.113], [10.1, 9.586, 10.831], [0.018, 6.107, 1.501], [6.352, 2.409, 10.713], [9.22, 5.727, 7.153], [4.982, 1.433, 4.251], [9.99, 2.251, 3.991], [10.658, 5.538, 9.932], [1.637, 8.345, 1.026], [1.116, 7.227, 3.878], [9.13, 7.965, 8.318], [7.7, 3.736, 9.157], [4.272, 2.721, 1.659], [5.469, 9.469, 10.801], [8.194, 9.028, 5.788], [3.448, 1.775, 6.818], [8.806, 3.355, 0.634], [2.586, 5.601, 10.553], [3.009, 5.138, 2.391], [2.098, 1.891, 3.22], [9.543, 8.208, 2.83]], "Sn": [[4.417, 8.87, 5.376], [3.77, 1.124, 2.679], [5.397, 3.516, 9.19], [10.678, 1.233, 7.745], [1.616, 6.104, 5.549], [1.938, 8.834, 3.004], [2.324, 3.433, 7.05], [5.254, 1.444, 6.282], [4.769, 9.387, 8.692], [9.377, 5.239, 0.524], [5.037, 8.946, 1.893], [7.813, 8.589, 3.798], [8.755, 9.684, 9.342], [1.463, 9.462, 6.691], [4.75, 5.836, 6.518], [10.148, 6.399, 3.38], [1.199, 9.595, 10.285], [5.953, 0.473, 10.764], [2.852, 3.924, 0.822], [7.83, 7.217, 6.742], [6.825, 0.759, 3.625], [0.694, 1.072, 4.275], [10.731, 6.573, 8.225], [7.96, 4.009, 7.221]]}}, "structure_relaxed_by_dft": {"cubic_cell_side_angstrom": 10.884, "positions_angstrom": {"Ga": [[8.338, 2.24, 10.079], [10.091, 3.519, 5.376], [1.135, 6.635, 0.125], [9.107, 2.687, 2.396], [0.243, 1.833, 0.295], [6.453, 6.455, 0.972], [4.181, 6.354, 10.081], [4.429, 5.796, 3.217], [2.904, 1.113, 9.414], [7.454, 10.396, 6.736]], "Mg": [[6.069, 3.459, 1.466], [7.261, 4.99, 3.945], [9.821, 10.126, 1.914]], "O": [[8.171, 6.717, 4.613], [8.896, 0.117, 7.805], [6.781, 7.997, 2.122], [10.867, 5.125, 4.761], [4.724, 7.189, 0.781], [0.539, 10.27, 3.096], [4.931, 0.655, 9.014], [3.327, 7.134, 5.868], [2.987, 4.599, 5.54], [10.071, 1.745, 9.628], [3.379, 9.393, 7.149], [4.051, 4.561, 7.981], [4.569, 7.347, 8.627], [9.618, 2.838, 7.11], [0.588, 7.665, 6.557], [1.539, 2.082, 8.42], [7.271, 2.501, 2.762], [5.826, 9.607, 3.96], [5.413, 5.323, 4.728], [8.205, 3.946, 5.266], [9.978, 1.22, 1.587], [6.909, 9.364, 8.407], [1.623, 0.649, 10.882], [0.277, 0.055, 5.968], [3.069, 10.037, 9.627], [0.891, 2.583, 5.784], [3.354, 10.093, 2.158], [3.984, 7.768, 3.325], [7.221, 1.04, 5.59], [5.496, 10.351, 6.595], [7.888, 0.35, 10.409], [2.556, 9.654, 4.807], [3.602, 2.786, 10.007], [0.614, 10.253, 8.375], [5.84, 7.676, 6.168], [1.087, 7.712, 9.427], [8.948, 4.847, 2.637], [5.621, 0.325, 1.876], [6.147, 2.834, 7.382], [0.938, 3.431, 0.786], [6.654, 5.618, 7.354], [5.34, 4.934, 10.583], [1.178, 5.201, 7.374], [7.951, 6.452, 10.88], [6.082, 5.225, 2.312], [8.256, 10.44, 3.102], [10.099, 9.575, 10.812], [0.016, 6.097, 1.503], [6.346, 2.402, 10.705], [9.223, 5.724, 7.127], [4.95, 1.415, 4.256], [9.948, 2.24, 4.001], [10.634, 5.539, 9.91], [1.638, 8.329, 1.022], [1.11, 7.218, 3.876], [9.134, 7.962, 8.297], [7.69, 3.733, 9.148], [4.254, 2.718, 1.669], [5.486, 9.442, 10.774], [8.203, 9.018, 5.76], [3.452, 1.771, 6.842], [8.795, 3.347, 0.628], [2.576, 5.57, 10.532], [2.98, 5.139, 2.397], [2.075, 1.883, 3.213], [9.526, 8.192, 2.806]], "Sn": [[4.418, 8.867, 5.356], [3.75, 1.118, 2.678], [5.394, 3.504, 9.184], [10.672, 1.238, 7.726], [1.62, 6.089, 5.536], [1.937, 8.815, 2.999], [2.323, 3.43, 7.046], [5.252, 1.444, 6.277], [4.779, 9.369, 8.672], [9.367, 5.228, 0.521], [5.021, 8.925, 1.871], [7.799, 8.576, 3.777], [8.743, 9.669, 9.332], [1.465, 9.456, 6.676], [4.759, 5.865, 6.555], [10.132, 6.388, 3.375], [1.217, 9.583, 10.275], [5.944, 0.47, 10.753], [2.825, 3.913, 0.838], [7.836, 7.217, 6.723], [6.808, 0.76, 3.618], [0.663, 1.063, 4.257], [10.727, 6.57, 8.206], [7.948, 4.016, 7.215]]}}, "run_times": ["melt and quench on the learned potential PET-MAD-S 1.6 (with VASP's single points, to correct its pressure), 6 runs (100 to 103 atoms): 2,443 to 5,084 s each on 16 vCPUs (AMD EPYC, Intel Xeon).", "r²SCAN+rVV10 relaxation in VASP, 6 runs (100 to 103 atoms): 614 to 2,407 s each on 16 vCPUs (AMD EPYC, Intel Xeon).", "r²SCAN response to a field in VASP, 4 runs (100 to 102 atoms): 1,504 to 3,545 s each on 16 vCPUs (AMD EPYC, Intel Xeon).", "r²SCAN+rVV10 force constants in VASP, 4 runs (100 to 102 atoms): 1,410 to 2,033 s each on 16 vCPUs (AMD EPYC, Intel Xeon).", "r²SCAN+rVV10 elastic constants in VASP, 6 runs (100 to 103 atoms): 2,005 to 3,056 s each on 16 vCPUs (AMD EPYC, Intel Xeon).", "HSE06 levels in VASP, 4 runs (100 to 102 atoms): 253 to 404 s each on 16 vCPUs (AMD EPYC, Intel Xeon).", "r²SCAN optical spectrum in VASP, 4 runs (100 to 102 atoms): 1,091 to 3,000 s each on 16 vCPUs (AMD EPYC, Intel Xeon)."]}